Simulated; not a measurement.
{"formula": "C6H6NO8PrS", "space_group": "P-1", "property": "Bader charges", "method": {"name": "r²SCAN+rVV10, with Bader's analysis of the density", "program": "our DFT code", "known_error": "In our tests on ten compounds of lanthanides with 4f in the core, our DFT code's charge on the lanthanide was 0.03 to 0.08 e higher than VASP's, and no other element's differed by more."}, "notes": ["Sites are numbered by element in the order of the structure's list, and are given only where an element's atoms differ by 0.05 e or more.", "A Bader charge is not an oxidation state: in a salt it's usually smaller, and in an alloy it also counts how the atoms share the space.", "Our own script averages the atoms' charges, and gives any maximum of the density on a bond between two like atoms of a non-metal or metalloid to those atoms.", "The remaining notes are on the crystal's structure and ground state.", "Pr is calculated as trivalent, with its 4f electrons held in the core, so their moment and levels are left out. Its PAW file is pslibrary's, regenerated with an added f projector that was set by agreement with VASP.", "Pr's filled 4f level can really lie above the anions' bands, and narrow the gap greatly.", "The gap in r²SCAN+rVV10 is usually too narrow, unless a real 4f level lies inside it."], "structure": {"cell": {"a": 6.567, "b": 7.254, "c": 10.306, "alpha": 102.79, "beta": 93.67, "gamma": 91.84}, "sites": [["N", "2i", 0.1988, 0.1272, 0.1465], ["H", "2i", 0.1448, 0.4608, 0.7225], ["H", "2i", 0.1831, 0.8448, 0.1509], ["H", "2i", 0.2227, 0.407, 0.1376], ["H", "2i", 0.3112, 0.6104, 0.6977], ["H", "2i", 0.2946, 0.3261, 0.892], ["H", "2i", 0.2694, 0.7414, 0.9112], ["Pr", "2i", 0.3314, 0.2338, 0.4857], ["C", "2i", 0.2135, 0.9423, 0.0878], ["C", "2i", 0.2351, 0.2646, 0.0795], ["C", "2i", 0.2585, 0.8903, 0.9562], ["C", "2i", 0.273, 0.2165, 0.9469], ["C", "2i", 0.2838, 0.027, 0.8822], ["C", "2i", 0.3238, 0.9807, 0.7374], ["O", "2i", 0.0392, 0.7382, 0.4949], ["O", "2i", 0.1053, 0.6366, 0.262], ["O", "2i", 0.1403, 0.1741, 0.2676], ["O", "2i", 0.2865, 0.4781, 0.7015], ["O", "2i", 0.263, 0.0957, 0.6718], ["O", "2i", 0.3328, 0.8749, 0.4093], ["O", "2i", 0.3377, 0.5597, 0.4344], ["O", "2i", 0.4208, 0.8338, 0.6939], ["S", "2i", 0.1956, 0.7019, 0.3983]], "relaxed_in": "r²SCAN+rVV10", "starting_structure": "a measured one from the Crystallography Open Database"}, "values": {"mean_charges_e": {"N": -0.71, "H": 0.31, "Pr": 2.39, "C": 0.44, "O": -1.28, "S": 4.08}, "charges_of_unlike_sites_e": {"H1": 0.63, "H2": 0.19, "H3": 0.19, "H4": 0.63, "H5": 0.13, "H6": 0.1, "C1": 0.41, "C2": 0.4, "C3": 0.01, "C4": 0.01, "C5": 0.0, "C6": 1.78, "O1": -1.43, "O2": -1.41, "O3": -0.68, "O4": -1.26, "O5": -1.28, "O6": -1.44, "O7": -1.44, "O8": -1.3}, "mean_basin_volumes_Å3": {"N": 8.7, "H": 4.3, "Pr": 16.3, "C": 9.1, "O": 15.2, "S": 3.5}}, "ground_state": {"method": "r²SCAN+rVV10", "program": "our DFT code", "energy_above_hull_meV_per_atom": 206, "magnetic_order_without_4f_moments": "none"}, "notes_on_the_results": {"notes": ["The basins leave out 3% of the cell, where the density is under 0.001 electrons per bohr³."]}, "run_times": {"this_property": ["Our DFT code, r²SCAN+rVV10 single point with Bader charges (46 atoms, 90 k-points): 50 s on 16 vCPUs (AMD EPYC)."]}}